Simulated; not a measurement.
{"formula": "Ta4SiC2", "space_group": "Cmcm", "property": "surface energy and work function", "of": {"face": "(1 0 0)", "termination": "Ta4SiC2, with Ta4SiC2 at 1.64 Å beneath it as cut"}, "method": {"name": "r²SCAN on a slab", "program": "dft", "known_error": "In our r²SCAN tests, work functions were 0.2 eV too low on average and up to 0.7 (37 faces of 16 crystals), and five elements' mean surface energies within 21% of measurement; compounds' are untested."}, "notes": ["The surface stress is rough: in our test on one face of a metal, it went from 0.8 to 1.9 N/m with the mesh and the thickness.", "The slab is bare and stoichiometric. A learned potential (PET-OMat) chose its cut and starting positions, from which r²SCAN relaxed it. A reconstruction may have been missed, and no other thickness was tried.", "The values leave out spin–orbit coupling."], "values": {"surface_energy_J_per_m2": 3.16, "work_function_eV": 4.08, "tensile_surface_stress_averaged_over_directions_N_per_m": 2.5, "outer_atoms_move_out_from_slab_middle_A": {"Ta": {"least": -0.23, "greatest": -0.06}, "C": -0.13, "Si": 0.28}}, "structure": {"cell": {"a": 3.283, "b": 10.399, "c": 11.01}, "sites": [["Ta", "4a", 0, 0, 0], ["Ta", "4c", 0, 0.4236, 0.25], ["Ta", "8f", 0, 0.2681, 0.6107], ["Si", "4c", 0, 0.1063, 0.25], ["C", "8f", 0, 0.363, 0.0622]], "relaxed_in": "r²SCAN", "starting_structure": "a calculated one from the Alexandria database", "slab": {"atoms": 98, "thickness_A": 11.5, "surface_cell": {"a": 10.4, "b": 11.01, "gamma": 90.0}}}, "ground_state": {"method": "r²SCAN", "program": "dft", "energy_above_hull_meV_per_atom": 65, "magnetic_order": "none"}, "notes_on_the_results": {"notes": ["The cut breaks 38.4 Ta–Ta (2.96 to 3.30 Å), 14.0 Ta–C (2.20 to 2.28 Å) and 10.5 Ta–Si (2.51 to 2.60 Å) bonds per nm², for the two new faces together."]}, "run_times": {"this_property": ["The learned potential PET-OMat, first guess at the structure, which DFT may not use (14 atoms): 7 s on 4 vCPUs (Intel Xeon).", "The learned potential PET-OMat, screening and relaxations of candidate slabs, 3 runs (at most 112 atoms): from 36 s (1 face) to 2.9 min (13 faces) on 16 vCPUs, summing to 4.0 min.", "r²SCAN relaxation in a fixed cell (70 atoms, 24 k-points, cell with vacuum, 6 steps): 79 s on 16 vCPUs (AMD EPYC).", "r²SCAN single point (70 atoms, 40 k-points, cell with vacuum): 45 s on 16 vCPUs (AMD EPYC).", "r²SCAN single point (14 atoms, 1,120 k-points): 80 s on 4 vCPUs (Intel Xeon 6975P-C).", "r²SCAN relaxation in a fixed cell, 3 runs (cell with vacuum): from 21 s (14 atoms, 121 k-points, 6 steps) to 1.8 min (98 atoms, 16 k-points, 8 steps) on 16 vCPUs (AMD EPYC), summing to 2.7 min.", "r²SCAN single point, 6 runs: from 23 s (14 atoms, 170 k-points, cell with vacuum) to 77 s (98 atoms, 30 k-points, cell with vacuum) on 16 vCPUs (AMD EPYC), summing to 3.9 min.", "Together these used 3.5 vCPU-hours.", "These runs were for 4 cuts of its faces together."]}}